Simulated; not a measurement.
{"formula": "Al2S3", "space_group": "C2/m", "property": "refractive index and optical absorption", "method": {"name": "r²SCAN by independent particles, moved to HSE06's gap, without excitons, local fields, phonons or spin–orbit coupling", "program": "dft", "known_error": "In our tests on 54 crystals with direct gaps over 1.2 eV, it missed the refractive index measured below the gap by 3% on average, while Abbe numbers were about a quarter too high, and absorption near the edge was often only half the measured."}, "notes": ["The onsets share the error of HSE06's gap. In our tests on 150 semiconductors to which it gave 1 to 4 eV, HSE06 missed the measured gap by 0.3 eV on average, and was up to about 1 eV too narrow in ionic ones.", "Coordinates of k are in the reciprocal axes of the conventional cell.", "The remaining notes are on the crystal's structure and ground state.", "The gap in r²SCAN is typically 20 to 30% too narrow, by our tests."], "caution": "The crystal's structure or ground state is in some doubt; see the notes after the results.", "values": {"refractive_index_at_long_wavelengths": 2.34, "electronic_permittivity": 5.48, "refractive_index_at_589_nm": 2.43, "refractive_index_at_589_nm_by_polarisation": {"along b": 2.41, "at 12° from a": 2.43, "at 25° from c": 2.44}, "birefringence_at_long_wavelengths": 0.016, "birefringence_at_589_nm": 0.025, "abbe_number": null, "onset_of_direct_absorption_at_1_per_μm_eV": 3.72, "onset_above_band_gap_eV": 1.07, "onset_of_direct_absorption_at_10_per_μm_eV": 4.59, "direct_absorption_at_589_nm_per_μm": 0, "efficiency_of_an_ideal_solar_cell_0.5_μm_thick_by_direct_absorption_percent": 1.1}, "structure": {"cell": {"a": 15.358, "b": 3.607, "c": 6.984, "beta": 102.96}, "sites": [["Al", "4i", 0.0874, 0, 0.2994], ["Al", "4i", 0.3389, 0, 0.1828], ["S", "4i", 0.1727, 0, 0.0652], ["S", "4i", 0.1734, 0, 0.6054], ["S", "4i", 0.4998, 0, 0.754]], "relaxed_in": "r²SCAN", "starting_structure": "a calculated one from the Open Quantum Materials Database"}, "ground_state": {"method": "r²SCAN", "program": "dft", "energy_above_hull_meV_per_atom": 28, "magnetic_order": "none"}, "notes_on_the_results": {"notes": ["Every transition is moved up by 0.56 eV, which makes the least direct gap 2.72 eV, as in HSE06. The band gap in HSE06 is 2.65 eV, and without phonons nothing is absorbed between the two.", "The transition across r²SCAN's least direct gap, at the zone-boundary point k = (0.5, 0.5, 0), is forbidden or nearly so: its Kane energy 2|p|²/m is under 0.01 eV. The first transition at that point whose mean Kane energy is 1 eV or more lies 1.89 eV higher.", "Direct absorption that is under 1 per μm, but can still matter in a thick piece, begins at the least direct gap of 2.72 eV.", "Some polarisation reaches 1 per μm at 3.68 eV, and at 3.88 eV all of them do, a spread of 0.20 eV. The first polarisation lies at 29° from c and the last along b, 90° apart.", "Up to 10 eV, the mean ε₂, smoothed by 0.1 eV, has a peak of 13 at 7.3 eV.", "The mean index rises by 0.0667 from 656 to 486 nm, for an Abbe number of 21.4, which doesn't count, since the crystal absorbs at or near those wavelengths.", "Sunlight (AM1.5G) offers 4.5 mA/cm² above the band gap of 2.65 eV, of which a film 500 nm thick on a mirror, with no reflection at its front, absorbs 0.5 by direct transitions. With only the radiative loss of a perfect absorber with that gap, a film's efficiency would be 1.1%.", "The remaining notes are on the crystal's structure and ground state.", "The crystal lies 28 meV per atom above another structure of this formula, one from the Materials Project in space group I4_1/amd."]}, "run_times": {"this_property": ["HSE06 single point with band energies (10 atoms, 64 k-points, bands at 5 k-points): 6 s on 16 vCPUs (AMD EPYC).", "r²SCAN single point with independent-particle optics (10 atoms, 96 k-points, 62 bands, k·p interpolation between the k-points): 20 s on 4 vCPUs (AMD EPYC).", "r²SCAN single point with independent-particle optics (10 atoms, 96 k-points, 1 k-point for the optics, 17 empty bands): 7 s on 4 vCPUs (AMD EPYC).", "Together these used 3.4 vCPU-minutes."]}}